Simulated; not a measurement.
{"formula": "CuAl2", "space_group": "I4/mcm", "property": "the thermal expansion, the Grüneisen parameter, and the volume and bulk modulus when warm", "method": {"name": "quasi-harmonic phonons, starting from the crystal as relaxed in r²SCAN", "program": "The DFT code; the learned potential PET-OMAD; the learned potential PET-MAD; the learned potential PET-OMat", "settings": {"functional": "r2SCAN", "axes": false}, "run_in": "r²SCAN", "by_quantity": ["bulk modulus: r²SCAN, Reuss's bound at 300 K", "Grüneisen parameter: r²SCAN, quasi-harmonic to first order, at 300 K", "heat capacity: r²SCAN, quasi-harmonic to first order, at constant pressure, with the electrons' part, if any, at 300 K", "linear thermal expansion: r²SCAN, quasi-harmonic to first order, at 300 K; a mean over directions", "mean linear thermal expansion: r²SCAN, quasi-harmonic to first order; a mean over directions"], "in_general": "Phonons at a few wavevectors are calculated with the crystal pulled and pushed, after relaxing it in the chosen functional. Grüneisen's relation gives the expansion, at the volume of 0 K. Further anharmonicity and magnetic disorder are left out. For 50 simple crystals at 300 K, PBEsol and r²SCAN were typically 5–10% off measurement, and one time in ten a quarter off (Adachi, 2009; Corruccini and Gniewek, 1961; others). The DFT code gives the forces and stresses. Our own scripts take the compliance and the phonons by finite differences, and sum over the modes. Learned potentials, on structures that they relaxed, usually guide the choice of wavevectors and swelling.", "caveats": ["Learned potentials only chose its wavevectors and screened its stability.", "Here the full approximation takes each frequency as a straight line in the strain. In our test on seven cubic crystals, a fifth to a third of its rise over the first-order value came from that simplification.", "This first-order formula was chosen here over the full quasi-harmonic one because it matched measured expansions better, and this crystal may have been among those compared."]}, "values": {"mean_linear_thermal_expansion_at_300_K_by_r²SCAN_in_10⁻⁶/K": 14.7, "mean_linear_thermal_expansion_from_300_to_1000_K_by_r²SCAN_in_10⁻⁶/K": 15.7, "mean_Grüneisen_parameter_at_300_K_by_r²SCAN": 1.85, "thermal_pressure_coefficient_at_300_K_by_r²SCAN_in_MPa/K": 4.88, "Reuss_bulk_modulus_at_300_K_by_r²SCAN_in_GPa": "107.2 (and 114.1 at 0 K without vibrations)", "heat_capacity_at_constant_pressure_at_300_K_by_r²SCAN_in_J/(K·mol_of_atoms)": 23.6, "volume_at_300_K_with_vibrations_by_r²SCAN_in_Å³_per_atom": "14.63 (and 14.40 without them)", "mean_linear_thermal_expansion_at_300_K_in_the_full_quasi-harmonic_approximation_by_r²SCAN_in_10⁻⁶/K": 15.8, "share_of_the_positive_part_of_the_expansion_at_300_K_that_modes_with_a_negative_Grüneisen_parameter_cancel_by_r²SCAN_in_%": 0}, "structure": {"cell": {"a": 5.997, "c": 4.805}, "sites": [["Cu", "4a", 0, 0, 0.25], ["Al", "8h", 0.1594, 0.6594, 0]], "relaxed_in": "r²SCAN", "starting_structure": "a measured one from the Crystallography Open Database"}, "notes_on_the_results": {"notes": ["Thermal expansion, quasi-harmonic to first order, in the DFT code with r²SCAN. The phonons are frozen waves at 2 special wavevectors, in supercells of up to 12 atoms, with the crystal pulled and pushed by up to 0.8%. The wavevectors were chosen by the learned potentials PET-OMAD and PET-MAD, which give 18.2 and 13.9 × 10⁻⁶/K for the mean coefficient, on structures that the potentials relaxed and DFT didn't. In our tests such a set typically missed a denser one's mean coefficient by 1%, and one time in ten by 4%.", "At 300 K the mean linear coefficient is 14.7 × 10⁻⁶/K. The mean coefficient is 7.9 at 100 K, 13.1 at 200 K, 15.3 at 400 K, 15.6 at 500 K, 15.9 at 700 K and 16.1 at 1000 K, and averages 15.7 from 300 to 1000 K. By 1300 K its mean length has changed by over 1.7%, beyond which this first-order theory isn't trusted. At face value, and if the crystal stays solid, it gives 16.2 at 1300 K. The modes and the stiffness are kept as at 0 K, so a real crystal's coefficient usually rises further when hot.", "At 300 K the coefficient is the mean Grüneisen parameter, 1.85, times the heat capacity, 2.63 J/(K cm³), over three times the bulk modulus, 110.9 GPa by Reuss's bound, all at the volume that zero-point motion gives at 0 K. The first two multiply to the thermal pressure coefficient, by which the pressure rises at fixed volume: 4.88 MPa/K. The full quasi-harmonic approximation, which lets the crystal soften as it swells, gives 15.8 × 10⁻⁶/K, which is no surer. Here the full approximation takes each frequency as a straight line in the strain. In our test on seven cubic crystals, a fifth to a third of its rise over the first-order value came from that simplification.", "The lowest third of the modes, at 129 cm⁻¹ on average and with 62% of their kinetic energy on Cu, have a Grüneisen parameter of 1.61, and add 4.4 × 10⁻⁶/K to the mean coefficient. For the middle third (213 cm⁻¹, 77% on Al) those are 1.97 and 5.2, and for the highest (283 cm⁻¹, 84% on Al) 2.04 and 5.0. In our test, a finer set of wavevectors typically moved such a parameter by under 0.1, but by up to 0.4, and a frequency by up to 6%. The electrons add 0.1 × 10⁻⁶/K to the mean coefficient. No mode at these wavevectors has a negative Grüneisen parameter.", "Zero-point motion changes the static crystal's volume by +0.74%, and warming to 300 K by a further +0.84%, which makes 14.63 Å³ per atom. That takes the bulk modulus from the static crystal's 114.1 GPa to 107.2. The heat capacity at 300 K is 23.0 J/(K·mol of atoms) at constant volume, and 23.6 at constant pressure. Of each, 0.2 is the electrons'.", "The calculated modes' frequencies follow, in cm⁻¹ at the volume of 0 K, with each one's Grüneisen parameter under an even pressure in brackets. At q = (1/2, 1/2, 0), which stands for 50.0% of the zone: 85 (0.74), 86 (1.86), 126 (1.71), 142 (2.00), 145 (1.47), 172 (1.80), 172 (1.97), 175 (1.74), 196 (1.73), 235 (1.85), 239 (2.40), 253 (1.84), 261 (1.73), 268 (2.20), 282 (1.92), 282 (2.19), 300 (2.00), 320 (1.97). At q = (1/2, 0, 1/2), which stands for 50.0% of the zone: 2 × 109 (1.71), 2 × 133 (1.52), 2 × 154 (1.63), 2 × 191 (2.02), 2 × 214 (2.05), 2 × 239 (2.00), 2 × 261 (2.14), 2 × 280 (2.06), 2 × 301 (2.01). Here q is in the reciprocal axes of the conventional cell.", "In DFT the crystal is stable at the wavevectors that were calculated, near the volume that zero-point motion gives it, and hasn't been tested elsewhere. The electrons are smeared by 0.25 eV, which can hide an instability that comes from states near the Fermi level. The crystal is stable throughout the zone in the learned potentials PET-OMAD, PET-MAD and PET-OMat, on structures that the potentials relaxed and DFT didn't. Left out are defects, melting and other changes of phase, and any anharmonicity beyond the modes' shift with strain."], "on_the_method": {"caveats": ["The wavevectors were chosen by the learned potentials PET-OMAD and PET-MAD, which give 18.2 and 13.9 × 10⁻⁶/K for the mean coefficient, on structures that the potentials relaxed and DFT didn't. In our tests such a set typically missed a denser one's mean coefficient by 1%, and one time in ten by 4%.", "For the middle third (213 cm⁻¹, 77% on Al) those are 1.97 and 5.2, and for the highest (283 cm⁻¹, 84% on Al) 2.04 and 5.0. In our test, a finer set of wavevectors typically moved such a parameter by under 0.1, but by up to 0.4, and a frequency by up to 6%."]}}, "run_times": {"this_calculation": ["The learned potential PET-OMAD, relaxation, and quasi-harmonic phonons in supercells (6-atom unit cell): 22 s on 4 vCPUs (AMD EPYC).", "The learned potential PET-MAD, relaxation, and quasi-harmonic phonons in supercells (6-atom unit cell): 38 s on 4 vCPUs (AMD EPYC).", "The learned potential PET-OMat, relaxation, and quasi-harmonic phonons in supercells (6-atom unit cell): 23 s on 4 vCPUs (AMD EPYC).", "r²SCAN single point, 10 runs (6 atoms, 10×10×10 k-mesh): 11 to 12 s each on 4 vCPUs (Intel Xeon), summing to 1.9 min.", "r²SCAN single point, 16 runs (12 atoms, 168 k-points): 8 to 27 s each on 16 vCPUs, summing to 4.4 min.", "Together these used 84 vCPU-minutes."]}}